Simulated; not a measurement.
{"formula": "C10H11NO3S", "space_group": "P-1", "property": "electric field gradients and quadrupole couplings", "method": {"name": "r²SCAN+rVV10", "program": "dft", "known_error": "In our tests on 74 crystals, 83 quadrupole couplings of various elements lay typically 10% from the measured ones, and within 25% four times in five, though small ones can be far off."}, "notes": ["The gradients are for atoms at rest. Vzz is the tensor's principal value of largest size. A coupling is the size of eQVzz/h, for the isotope's tabulated quadrupole moment Q (Stone, IAEA, INDC(NDS)-0833, 2021). A site's number counts its element's sites in the structure's order.", "Our tests had no ²H, and no ¹⁴N in a molecule. Where water or a CH₃, NH₃ or NH₄ group turns, a measured coupling is an average, and can be far smaller.", "The remaining notes are on the crystal's structure and ground state.", "In a crystal of molecules, the gap in r²SCAN+rVV10 was typically 35 to 45% narrower than by G₀W₀ in our tests."], "caution": "Some of these results are doubtful; see the notes after them.", "structure": {"cell": {"a": 8.093, "b": 8.515, "c": 8.666, "alpha": 99.41, "beta": 108.05, "gamma": 115.44}, "sites": [["C", "2i", -0.0159, 0.3832, 0.1534], ["C", "2i", 0.0816, 0.8381, 0.1055], ["C", "2i", 0.0946, 0.7868, 0.5185], ["C", "2i", 0.1474, 0.7492, 1.0111], ["C", "2i", 0.1188, 0.2086, 0.9704], ["C", "2i", 0.1853, 0.4284, 0.2314], ["C", "2i", 0.2284, 0.1359, 0.9041], ["C", "2i", 0.2487, 0.9591, 0.6743], ["C", "2i", 0.2475, 0.3383, 0.1361], ["C", "2i", 0.3796, 0.116, 0.6281], ["H", "2i", -0.0003, 0.6746, 0.552], ["H", "2i", -0.0029, 0.8153, 0.4235], ["H", "2i", 0.0725, 0.5489, 0.7784], ["H", "2i", 0.1845, 0.9432, 0.2324], ["H", "2i", 0.1752, 0.741, 0.4604], ["H", "2i", 0.3037, 0.7842, 0.0638], ["H", "2i", 0.2868, 0.5277, 0.3614], ["H", "2i", 0.2863, 0.1392, 0.5236], ["H", "2i", 0.3403, 0.931, 0.7754], ["H", "2i", 0.4761, 0.0802, 0.585], ["H", "2i", 0.4754, 0.2445, 0.7384], ["O", "2i", 0.1318, 0.0171, 0.7467], ["O", "2i", 0.3575, 0.4751, 0.7889], ["O", "2i", 0.4785, 0.7235, 0.6703], ["N", "2i", 0.4149, 0.1947, 0.0065], ["S", "2i", 0.4826, 0.348, 0.1909]], "relaxed_in": "r²SCAN+rVV10", "starting_structure": "a measured one from the Crystallography Open Database"}, "values": {"sites": {"C1": {"Vzz_1e21_V_per_m2": 3.32, "asymmetry": 0.11}, "C2": {"Vzz_1e21_V_per_m2": 3.16, "asymmetry": 0.16}, "C3": {"Vzz_1e21_V_per_m2": 0.8, "asymmetry": 0.35}, "C4": {"Vzz_1e21_V_per_m2": 3.43, "asymmetry": 0.13}, "C5": {"Vzz_1e21_V_per_m2": 2.06, "asymmetry": 0.73}, "C6": {"Vzz_1e21_V_per_m2": 3.02, "asymmetry": 0.23}, "C7": {"Vzz_1e21_V_per_m2": -2.86, "asymmetry": 0.98}, "C8": {"Vzz_1e21_V_per_m2": 5.65, "asymmetry": 0.13}, "C9": {"Vzz_1e21_V_per_m2": -2.22, "asymmetry": 0.35}, "C10": {"Vzz_1e21_V_per_m2": 0.79, "asymmetry": 0.56}, "H1": {"Vzz_1e21_V_per_m2": 2.86, "asymmetry": 0.03, "isotope": "2H", "quadrupole_coupling_size_MHz": 0.198, "highest_NQR_line_MHz": 0.15}, "H2": {"Vzz_1e21_V_per_m2": 2.79, "asymmetry": 0.02, "isotope": "2H", "quadrupole_coupling_size_MHz": 0.193, "highest_NQR_line_MHz": 0.146}, "H3": {"Vzz_1e21_V_per_m2": 2.8, "asymmetry": 0.05, "isotope": "2H", "quadrupole_coupling_size_MHz": 0.193, "highest_NQR_line_MHz": 0.148}, "H4": {"Vzz_1e21_V_per_m2": 2.84, "asymmetry": 0.05, "isotope": "2H", "quadrupole_coupling_size_MHz": 0.196, "highest_NQR_line_MHz": 0.15}, "H5": {"Vzz_1e21_V_per_m2": 2.84, "asymmetry": 0.04, "isotope": "2H", "quadrupole_coupling_size_MHz": 0.196, "highest_NQR_line_MHz": 0.149}, "H6": {"Vzz_1e21_V_per_m2": 2.82, "asymmetry": 0.05, "isotope": "2H", "quadrupole_coupling_size_MHz": 0.195, "highest_NQR_line_MHz": 0.149}, "H7": {"Vzz_1e21_V_per_m2": 2.75, "asymmetry": 0.06, "isotope": "2H", "quadrupole_coupling_size_MHz": 0.19, "highest_NQR_line_MHz": 0.145}, "H8": {"Vzz_1e21_V_per_m2": 2.78, "asymmetry": 0.03, "isotope": "2H", "quadrupole_coupling_size_MHz": 0.192, "highest_NQR_line_MHz": 0.145}, "H9": {"Vzz_1e21_V_per_m2": 2.62, "asymmetry": 0.07, "isotope": "2H", "quadrupole_coupling_size_MHz": 0.181, "highest_NQR_line_MHz": 0.139}, "H10": {"Vzz_1e21_V_per_m2": 2.85, "asymmetry": 0.02, "isotope": "2H", "quadrupole_coupling_size_MHz": 0.197, "highest_NQR_line_MHz": 0.149}, "H11": {"Vzz_1e21_V_per_m2": 2.82, "asymmetry": 0.03, "isotope": "2H", "quadrupole_coupling_size_MHz": 0.195, "highest_NQR_line_MHz": 0.148}, "O1": {"Vzz_1e21_V_per_m2": 14.8, "asymmetry": 0.34, "isotope": "17O", "quadrupole_coupling_size_MHz": 9.16, "highest_NQR_line_MHz": 2.69}, "O2": {"Vzz_1e21_V_per_m2": 11.7, "asymmetry": 0.05, "isotope": "17O", "quadrupole_coupling_size_MHz": 7.27, "highest_NQR_line_MHz": 2.18}, "O3": {"Vzz_1e21_V_per_m2": 11.8, "asymmetry": 0.02, "isotope": "17O", "quadrupole_coupling_size_MHz": 7.31, "highest_NQR_line_MHz": 2.19}, "N": {"Vzz_1e21_V_per_m2": 5.78, "asymmetry": 0.67, "Vzz_axis": "at 46° to its shortest bond (to C)", "isotope": "14N", "quadrupole_coupling_size_MHz": 2.86, "highest_NQR_line_MHz": 2.62}, "S": {"Vzz_1e21_V_per_m2": 3.12, "asymmetry": 0.17, "isotope": "33S", "quadrupole_coupling_size_MHz": 5.24, "highest_NQR_line_MHz": 2.63}}}, "ground_state": {"method": "r²SCAN+rVV10", "program": "dft", "energy_above_hull_meV_per_atom": 227, "magnetic_order": "none"}, "notes_on_the_results": {"notes": ["By Löwdin's projections, N's p orbital along the axis of Vzz holds 1.16 electrons, and the two across it 1.46 each on average. These counts move charge from anions to cations, so they compare only between sites with like neighbours, and to about 0.03 electron. In our tests such counts followed large changes of a gradient, but not always those of about 10%.", "Where the asymmetry is near 1, Vzz's sign and axis say little.", "The remaining notes are on the crystal's structure and ground state.", "Its volume ends 7% smaller than in the measured structure from which it began. The calculation leaves out thermal and zero-point expansion."]}, "run_times": {"this_property": ["r²SCAN+rVV10 single point with electric field gradients (52 atoms, 100 k-points): 32 s on 16 vCPUs (Intel Xeon).", "r²SCAN+rVV10 single point (52 atoms, 100 k-points): 51 s on 16 vCPUs (Intel Xeon).", "Together these used 22 vCPU-minutes."]}}